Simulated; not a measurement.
{"material": "amorphous Nb₃₀Cu₂₀Ni₂₀Ti₁₅Zr₁₅", "nominal_atomic_percent": {"Cu": 20.0, "Nb": 30.0, "Ni": 20.0, "Ti": 15.0, "Zr": 15.0}, "how_its_cells_were_made": "The learned potential PET-MAD-S 1.6 cooled 6 melts of about 100 atoms (starting temperature 1800 to 2100 K) at 14 to 16 K/ps, with its pressure corrected to DFT's, to 45% of their starting temperature, and then to 300 K in a few ps. VASP, in r²SCAN at one k-point, without spin, then relaxed each glass's atoms and volume at 0 K. So fast a quench leaves more disorder than a real glass has, and the composition may really crystallise or unmix.", "cell": "Number 5 of 6. One cell's values scatter about the glass's.", "atoms_in_the_cell": {"Cu": 20, "Nb": 30, "Ni": 20, "Ti": 15, "Zr": 15}, "structure": {"method": "A learned potential's quench, relaxed in r²SCAN by VASP.", "cubic_cell_side_angstrom": 11.661, "positions_angstrom": {"Cu": [[1.19, 10.61, 7.17], [7.39, 3.6, 0.35], [4.05, 6.71, 10.86], [2.95, 9.17, 7.89], [10.75, 5.65, 6.11], [2.67, 3.22, 5.74], [1.44, 7.18, 10.82], [7.64, 3.81, 9.61], [0.04, 11.08, 1.85], [2.81, 10.32, 1.63], [10.34, 8.1, 2.04], [6.43, 2.55, 2.52], [1.8, 0.02, 3.36], [0.29, 3.5, 6.93], [2.8, 7.95, 1.15], [10.62, 3.85, 1.84], [0.63, 8.42, 8.84], [2.36, 9.78, 5.13], [2.25, 2.37, 3.53], [9.18, 5.76, 9.79]], "Nb": [[8.61, 11.12, 5.91], [1.04, 8.92, 3.01], [5.66, 9.94, 9.12], [5.02, 4.55, 9.28], [4.66, 5.28, 6.49], [9.32, 1.28, 9.9], [1.85, 0.26, 11.39], [10.96, 1.59, 3.11], [4.5, 11.25, 11.34], [1.74, 1.39, 7.93], [9.11, 5.9, 0.79], [3.54, 2.25, 10.34], [2.73, 6.68, 8.52], [7.0, 5.2, 2.42], [9.85, 3.46, 11.05], [10.62, 1.03, 7.4], [3.71, 11.55, 8.63], [9.76, 2.79, 5.34], [9.04, 10.42, 2.65], [4.72, 4.01, 0.66], [8.75, 1.41, 1.25], [4.78, 6.45, 1.79], [2.35, 4.76, 10.73], [9.89, 10.34, 0.14], [0.42, 2.63, 9.68], [0.21, 5.65, 8.67], [7.29, 8.59, 6.92], [10.55, 7.77, 10.83], [7.82, 8.25, 9.94], [8.62, 10.66, 8.84]], "Ni": [[0.69, 1.67, 5.3], [11.1, 1.19, 0.16], [1.79, 5.52, 6.25], [0.73, 9.22, 0.36], [0.01, 6.95, 4.02], [6.37, 11.39, 7.12], [11.48, 5.18, 11.1], [10.51, 9.73, 7.24], [5.5, 8.53, 11.36], [6.34, 11.64, 2.38], [6.77, 3.88, 7.4], [6.9, 3.38, 4.91], [7.91, 7.59, 3.31], [3.47, 7.55, 6.11], [2.7, 4.59, 2.22], [7.25, 6.07, 8.39], [4.23, 10.86, 3.79], [5.99, 1.62, 0.36], [8.68, 3.48, 3.14], [3.65, 8.54, 3.56]], "Ti": [[5.28, 7.39, 8.38], [6.84, 9.92, 4.25], [2.57, 4.05, 8.1], [4.76, 9.72, 6.16], [2.72, 6.38, 4.03], [9.69, 3.85, 8.06], [5.24, 9.35, 1.92], [7.8, 8.17, 1.06], [7.91, 1.82, 7.06], [9.73, 7.55, 7.97], [8.16, 1.09, 3.8], [6.6, 6.04, 11.14], [2.88, 9.23, 10.52], [9.68, 5.75, 3.39], [2.87, 0.6, 5.59]], "Zr": [[6.39, 1.37, 9.56], [4.72, 2.34, 7.3], [1.28, 2.9, 0.98], [0.8, 7.9, 6.27], [8.02, 5.56, 5.94], [0.01, 10.89, 9.57], [0.54, 4.27, 4.23], [9.52, 8.35, 5.01], [4.01, 1.23, 1.98], [11.32, 10.9, 4.91], [5.69, 7.16, 4.53], [7.21, 10.84, 0.01], [4.55, 4.0, 3.88], [5.65, 1.01, 4.93], [0.7, 6.2, 1.57]]}}, "density": {"method": "The volume that VASP's r²SCAN gave after the learned potential's quench.", "known_error": "Against 31 measured amorphous metals it was 3% high on average, and its root-mean-square error in a change was 9%.", "g_per_cm3": 7.66}, "resistivity": {"method": "Calculated by the Kubo–Greenwood formula, in r²SCAN without spin, by our plane-wave PAW DFT code, at 500 eV on a shifted 3×3×3 mesh. The formula's delta function is broadened to a half-width of 0.1 eV at 1/e of its height. The conductivity is averaged over the axes. The structure is VASP's relaxed one, with no thermal motion, so the temperature enters only by the Fermi function. Spin–orbit coupling, localisation beyond the cell, and a real sample's impurities, voids and surfaces are left out.", "known_error": "It narrowly missed our bar on 93 measured amorphous metals with under 40% of Mn, Fe and Co. It was about 10% low on average, and the root-mean-square error of the logarithm was 26% (32% among films), against 53% for one constant. By a split made afterwards, the 71 that are based on transition metals give 21% against 28%, with 83% of clearly different pairs in the right order, where our bar is 85%. All ten that measure over 300 µΩ cm came out at 0.4 to 0.7 of that. Only one of the 93 held nitrogen, and none was a boride or phosphide of an early transition metal.", "at_300_k_microohm_cm": 150.0, "at_other_broadenings_microohm_cm": {"0.05 eV": 161.0, "0.2 eV": 147.0, "0.4 eV": 143.0}, "notes_on_the_results": {"cautions": ["Among the checked alloys that were calculated at 100 to 200 µΩ cm, one constant did as well as this method (22%), so a small difference from another such alloy may not be real."]}}, "density_of_states": {"method": "Our sums over the same levels, in r²SCAN without spin, by our plane-wave PAW DFT code, each broadened by exp(−x²/s²) with s = 0.15 eV, and counting both spins.", "known_error": "It wasn't checked against measurements. A measured Sommerfeld coefficient is larger than the bare one, by the electrons' coupling to vibrations and spins.", "at_the_fermi_level_per_ev_and_atom": 0.88}, "run_times": ["r²SCAN ground state and Kubo–Greenwood sums in our DFT code (100 atoms): 372 s on 16 vCPUs (AMD EPYC)."]}